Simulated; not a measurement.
{"formula": "La4IrSe3", "space_group": "Cmmm", "property": "Mössbauer parameters", "of": {"nucleus": "193Ir"}, "method": {"name": "r²SCAN+rVV10", "program": "dft", "known_error": "These runs use's own PAW data, which differ from the ground state's."}, "notes": ["Spin–orbit coupling is left out, which can move the gradients at and beside Ir. In our tests it moved some heavy elements' by next to nothing, and Bi's in Bi₂Se₃ by over half."], "structure": {"cell": {"a": 8.853, "b": 12.038, "c": 4.243}, "sites": [["La", "4g", 0.2615, 0, 0], ["La", "4j", 0, 0.2684, 0.5], ["Ir", "2c", 0.5, 0, 0.5], ["Se", "2d", 0, 0, 0.5], ["Se", "4e", 0.25, 0.25, 0]], "relaxed_in": "r²SCAN+rVV10", "starting_structure": "a calculated one from the Alexandria database"}, "values": {"sites": {"Ir": {"isomer_shift_mm_per_s": 3.63, "quadrupole_splitting_mm_per_s": 7.23, "Vzz_1e21_V_per_m2": 44.5, "asymmetry": 0.57, "Vzz_axis": "along b (towards a neighbouring La)"}}}, "ground_state": {"method": "r²SCAN+rVV10", "program": "dft", "energy_above_hull_meV_per_atom": 21, "magnetic_order": "none"}, "notes_on_the_results": {"notes": ["The parameters are for atoms at rest. Velocities are for the γ ray of 73 keV. The splitting has the sign of eQVzz, for the ground level's tabulated quadrupole moment Q of +751 mb (Stone, IAEA, INDC(NDS)-0833, 2021).", "By Löwdin's projections in the DFT code, Ir's d orbitals hold 8.09 electrons, and dxy + dx²−y² − (dxz + dyz)/2 − dz² is +0.13, with z along the axis of Vzz. These counts move charge from anions to cations, so they compare only between sites with like neighbours, and to about 0.03 electron. A positive imbalance makes Vzz more positive, but uneven p orbitals, which aren't counted, often outweigh it.", "The isomer shift is against Ir metal, from the density at the nucleus by a straight line that is fitted to the measured shifts of 7 sites. So few sites make the known error itself unsure, and five of them are complex ions, which we calculated in salts of our own choice."]}, "run_times": {"this_property": ["r²SCAN+rVV10 single point with electric field gradients (8 atoms, 1,920 k-points): 3.1 min on 4 vCPUs (Intel Xeon).", "r²SCAN+rVV10 single point with electric field gradients on a coarser k-mesh as a check (8 atoms, 864 k-points): 64 s on 4 vCPUs (Intel Xeon).", "r²SCAN+rVV10 single point (8 atoms, 384 k-points): 38 s on 4 vCPUs (AMD EPYC).", "Together these used 19 vCPU-minutes."]}}